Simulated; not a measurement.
{"formula": "C16H14I2N2", "space_group": "P2_1/c", "property": "effective masses", "method": {"name": "r²SCAN+rVV10 without spin–orbit coupling or phonons, as the bare bands' conductivity masses, averaged over each edge's carriers at 300 K", "program": "The DFT code and BoltzTraP2 26.3.1"}, "notes": ["A carrier's mass is the harmonic mean over directions.", "The distance to the next band is the least at one k-point, among the states within 0.1 eV of the edge.", "Spin–orbit coupling on its heavy atoms can change the masses markedly.", "Spin–orbit coupling splits a degenerate valence top, and can make the holes' density-of-states mass lighter.", "Values are capped at 50 mₑ. A heavier mass is only rough, and the interpolation's noise can make it far too light.", "Coordinates of k are in the reciprocal axes of the conventional cell.", "The remaining notes are on the crystal's structure and ground state.", "In a crystal of molecules, the gap in r²SCAN+rVV10 was typically 35 to 45% narrower than by G₀W₀ in our tests."], "values": {"electron_mass_mₑ": 4.6, "electron_masses_by_direction_mₑ": {"at 20° from [101]": 2.7, "along b": 3.9, "at 9° from [10−1]": "over 50"}, "electron_density_of_states_mass_mₑ": 5.7, "effective_density_of_conduction_states_at_300_K_per_cm3": 3.4e+20, "conduction_bottom_at": "Γ", "distance_to_the_next_conduction_band_eV": 0.0, "hole_mass_mₑ": 3.2, "hole_masses_by_direction_mₑ": {"along b": 1.8, "at 4° from c": 3.2, "at 4° from the normal to the bc plane": 14}, "hole_density_of_states_mass_mₑ": 6.4, "effective_density_of_valence_states_at_300_K_per_cm3": 4e+20, "valence_top_at": "zone-boundary point k = (0.5, 0.5, 0)", "distance_to_the_next_valence_band_eV": 0.0}, "structure": {"cell": {"a": 12.008, "b": 4.559, "c": 14.465, "beta": 94.99}, "sites": [["C", "4e", 0.0513, 0.0738, 0.0255], ["C", "4e", 0.175, 0.7379, 0.6093], ["C", "4e", 0.2641, 0.5433, 0.1221], ["C", "4e", 0.2935, 0.0949, 0.7074], ["C", "4e", 0.3233, 0.0337, 0.5464], ["C", "4e", 0.3778, 0.1946, 0.2158], ["C", "4e", 0.4089, 0.2368, 0.555], ["C", "4e", 0.4361, 0.1259, 0.1398], ["H", "4e", 0.0304, 0.1482, 0.0943], ["H", "4e", 0.073, 0.2669, 0.9856], ["H", "4e", 0.1352, 0.6721, 0.6716], ["H", "4e", 0.3003, -0.0731, 0.4806], ["H", "4e", 0.398, 0.0832, 0.2813], ["H", "4e", 0.4542, 0.2119, -0.0045], ["H", "4e", 0.5022, 0.536, 0.6476], ["N", "4e", 0.1437, 0.6294, 0.5302], ["I", "4e", 0.2197, 0.5143, 0.3304]], "relaxed_in": "r²SCAN+rVV10", "starting_structure": "a measured one from the Crystallography Open Database"}, "ground_state": {"method": "r²SCAN+rVV10", "program": "dft", "energy_above_hull_meV_per_atom": 288, "magnetic_order": "none"}, "notes_on_the_results": {"notes": ["Electrons, whose edge lies at Γ: 2.67 mₑ at 20° from [101], 3.88 along b and 57 at 9° from [10−1], with a harmonic mean of 4.61. Their density-of-states mass, with all bands and valleys, is 5.73 mₑ. At the edge's own wavevector, the next band lies 0.08 eV higher. Among the states within 0.1 eV of the edge, that vertical distance falls to zero.", "Two bands meet at the valence top, to within 5 meV."], "on_the_method": {"known_error": "We have no test on crystals of molecules or on bands as narrow as its electrons' and holes', whose masses depend strongly on the functional, and whose real carriers often hop as small polarons."}}, "run_times": {"this_property": ["r²SCAN+rVV10 single point with band energies, 6 runs (68 atoms, 12 k-points): from 8 s (bands at 1 k-point) to 3.4 min (bands at 320 k-points) on 16 vCPUs, summing to 9.5 min.", "BoltzTraP2, band interpolation and Boltzmann transport (68 atoms, 12 bands, 453 irreducible k-points): 5 s on 4 vCPUs (AMD EPYC).", "Together these used 2.5 vCPU-hours."]}}